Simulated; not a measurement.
{"title": "Oxidant's insertion, on hydroxylated monoclinic HfO₂(-111), with 2.3 terminal OH and 2.3 bridging OH per nm²: first Hf(NMe₂)₄ binds at O–H and loses NMe₂ as HNMe₂; and in this step O₃ enters a C–H bond of the grafted group's NMe₂", "sort": "oxidant's insertion", "process": "Steps of this sort occur in a co-reactant's half-cycle of atomic layer deposition. These molecules and this surface are one of many combinations that were calculated for comparison, and need not be a working process.", "equation": "O–Hf(NMe₂)₃* + O₃ → O–Hf(NMe₂)₂(NMeCH₂–OOOH)*", "notation": "A star marks what is bound to the surface. The atoms before a grafted atom count the surface's hydrogens that its ligands have taken, and it may be bonded to more. NMe₂ is dimethylamido.", "surface": "hydroxylated monoclinic HfO₂(-111), with 2.3 terminal OH and 2.3 bridging OH per nm², carrying the product of O–H* + Hf(NMe₂)₄ → O–Hf(NMe₂)₃* + HNMe₂. Its Hf atom is bonded to two O of the face's own", "molecules": ["Hf(NMe₂)₄, tetrakis(dimethylamido)hafnium (TDMAH)", "O₃, ozone"], "series": [{"series": "on several surfaces: first Hf(NMe₂)₄ binds at X–H and loses NMe₂ as HNMe₂; and in this step O₃ enters a C–H bond of the grafted group's NMe₂", "what_changes": "the surface", "here": "hydroxylated monoclinic HfO₂(-111), with 2.3 terminal OH and 2.3 bridging OH per nm²"}, {"series": "on hydroxylated monoclinic HfO₂(-111), with 2.3 terminal OH and 2.3 bridging OH per nm²: first HfL₄ binds at O–H and loses L as HL; and in this step O₃ enters a C–H bond of the grafted group's L", "what_changes": "the ligand L", "here": "NMe₂"}, {"series": "on hydroxylated monoclinic HfO₂(-111), with 2.3 terminal OH and 2.3 bridging OH per nm²: first a precursor of Hf binds at O–H and loses NMe₂ as HNMe₂; and in this step O₃ enters a C–H bond of the grafted group's NMe₂", "what_changes": "the rest of the precursor", "here": "Hf(NMe₂)₄"}], "method": {"slab": "The slab was cut from the bulk crystal, with 3 trilayers, of which the lowest is held. Water was split on it, at places that were sought with the learned potential PET-MAD and ranked in r²SCAN+rVV10. Its back has the same ending, which is held too. The cell has r²SCAN+rVV10's own lattice constants. A terminal OH can lean over to bridge two Hf at almost no change of energy, so an adsorbate can move it. On the like face of ZrO₂ every OH is bridging. For this record DFT relaxed all but the 45 held atoms of the slab's 153 (Hf₃₇C₆H₂₉N₃O₇₈), in a periodic cell of 11.87 by 12.09 Å at 114° (1.31 nm²) that is 30 Å high.", "dft": "Plane-wave PAW DFT in our DFT code, with a cutoff of 540 eV (around which the plane waves fade out), the Γ point alone, Gaussian smearing of 0.01 eV and a dipole correction. Each gas is one molecule in a box, at the same cutoff. Structures were converged on r²SCAN+rVV10's own forces, to 0.03 eV/Å unless a doubt says otherwise, by our optimiser, in which a learned potential only chooses the next point. Each energy is then a single point with a search for lower electronic states, magnetic ones included. The values in HSE06-D3(BJ), rev-vdW-DF2, RPBE and ωB97M-V are such single points on r²SCAN+rVV10's structures, and not those methods' own minima or saddles. RPBE has no dispersion term, so can put a state that dispersion binds, as it does a large adsorbed molecule, far too high.", "search": "Paths were searched with the potential PET-MAD (PET-MAD-S 1.6, learned from r²SCAN without spin), with D3(BJ) added. From 6 choices of reacting atoms it relaxed 336 poses with the bonds half made, tried to climb from 50 of them to saddles, and drove the bonds from 30 other starts, and found 25 paths, repeats included. The choices were of these sorts: at a CH₃ bonded to one N; at a CH₃ bonded to one Hf and one N. A second learned potential made 183 further searches for saddles and relaxed 200 poses of the adsorbed gas. 6 of the lowest paths were then tried in DFT. A path, or another reaction altogether, may exist.", "zero_point_terms": "They are harmonic, from the vibrations of 9 atoms at and around the reacting bonds, with all the others held. Each is for r²SCAN+rVV10's own states, and needn't suit a method whose value is between others."}, "known_errors": ["This sort of step hasn't been checked against measurements. Where 17 of our saddles' energies from the gas were set against experiments, mostly for small molecules on silicon and metals, r²SCAN+rVV10 was off by 0.38 eV on average (70% of their mean size), and too low in 16. On the same structures the error was 0.30 eV (55%) in rev-vdW-DF2, 0.28 eV (51%) in RPBE.", "In 97 random steps of this kind, searched with one potential, a second search with twice the tries found a path more than 0.1 eV lower, or one with no barrier, in 16, where barriers averaged 0.9 eV. Three slower ones hadn't ended, and neither search can find a mechanism that wasn't among its routes.", "On our structures, mostly of non-metals, VASP's single points repeated 133 of r²SCAN+rVV10's barriers to 0.008 eV on average (1% of their mean size), and 159 reaction energies to 0.012 eV (1%). A finer k-mesh moved such values by under 0.01 eV on average (under 1%), and by 0.17 eV at most.", "Energies are electronic ones, extrapolated to no smearing, with no zero-point, thermal or entropy terms and no spin–orbit coupling. They hold for this slab and coverage, and the slab's size wasn't varied for this case."], "doubts": ["Ozone is partly a diradical, which one determinant describes poorly, so its barriers are less sure than the others'.", "Some of these results are doubtful; see the notes after them."], "reacting_bonds": {"where_the_product's_search_began": "at a CH₃ bonded to one Hf and one N", "bonds_to_form": ["C145–O154", "H149–O156"], "bonds_to_break": ["C145–H149"]}, "outcome": "No path for this step was found, so the barrier is unknown. One search ended thus: “The search hadn't ended after 540 DFT calculations.” The surface after the step is the product that the potential put first, relaxed by DFT. The lowest product found is another.", "values": [{"quantity": "barrier", "definition": "No path was found.", "eV": null}, {"quantity": "adsorption energy, with the surface already a radical", "definition": "The energy of the adsorbed complex less that of the reactants apart. In that state the surface already has unpaired spins, so the gas isn't merely adsorbed. Only places near the reacting sites were searched.", "eV": {"r²SCAN+rVV10": -1.76, "HSE06-D3(BJ)": -1.26, "rev-vdW-DF2": -1.37, "RPBE": -0.61}, "agreement": "The slab's 3 methods with dispersion agree on the sign, and span 0.50 eV, or 28% of r²SCAN+rVV10's value. RPBE, without dispersion, has the same sign as r²SCAN+rVV10.", "zero_point_term_to_add_eV": {"r²SCAN+rVV10": 0.04}}, {"quantity": "reaction energy", "definition": "The energy of the surface after the step less that of the reactants apart. It's negative where the step releases energy.", "eV": {"r²SCAN+rVV10": -2.53, "HSE06-D3(BJ)": -2.44, "rev-vdW-DF2": -2.22, "RPBE": -1.38, "ωB97M-V": -2.7}, "agreement": "The slab's 4 methods with dispersion agree on the sign, and span 0.48 eV, or 19% of r²SCAN+rVV10's value. RPBE, without dispersion, has the same sign as r²SCAN+rVV10.", "zero_point_term_to_add_eV": {"r²SCAN+rVV10": 0.14}}, {"quantity": "reaction energy to the lowest product found", "definition": "The same equation's energy, to the lowest product of a separate search over sites and conformers, which a learned potential proposed and DFT relaxed. No path to that product was calculated. This case's series take this value. Its route or site, before it relaxed: at a CH₃ bonded to one N. In it C147 is bonded to H152, H151, N146 and O154; H153 is bonded to O156; O154 is bonded to O155, C147 and Hf106; O156 is bonded to H153 and O155.", "eV": {"r²SCAN+rVV10": -2.9, "HSE06-D3(BJ)": -2.79, "rev-vdW-DF2": -2.52, "RPBE": -1.59, "ωB97M-V": -3.08}, "agreement": "The slab's 4 methods with dispersion agree on the sign, and span 0.56 eV, or 19% of r²SCAN+rVV10's value. RPBE, without dispersion, has the same sign as r²SCAN+rVV10."}], "states": {"about": "All of these are r²SCAN+rVV10's, unless a key names another method. An atom's number is its place in the cell, and a bonded neighbour is any atom within about 1.3 times the sum of the covalent radii, which at a saddle can be a mere contact. Energies count from the surface before the step, with any arriving gas far away. Stiff vibrations are the harmonic ones above 1300 cm⁻¹, of the atoms around the reacting bonds alone. Atoms' moments are Hirshfeld's. A slab's gap and edges are those of the whole thin slab at its k-points, surface states and underside included, so they aren't the material's own. Where a molecule has no bound empty level, its LUMO is a state of its box. The dipole is the whole cell's, and is positive where its positive end is on top.", "in_order": [{"state": "the surface before the step", "is": "a minimum", "lengths_Å": {"C145–H149": 1.1}, "stiff_vibrations_per_cm": [1437, 1473, 1527, 2949, 3020, 3050], "bonded_neighbours_Å": {"C145": "H150 1.09, H148 1.10, H149 1.10, N146 1.48, Hf126 2.67", "H149": "C145 1.10"}, "bader_charges_e": {"C145": 0.24, "H149": -0.02}, "gap_eV": {"r²SCAN+rVV10": 3.42, "HSE06-D3(BJ)": 4.4}, "band_edges_from_the_vacuum_eV": {"r²SCAN+rVV10": {"highest_filled": -5.02, "lowest_empty": -1.61}, "HSE06-D3(BJ)": {"highest_filled": -5.63, "lowest_empty": -1.22}}, "dipole_e_Å": 0.43}, {"state": "the arriving gas", "is": "a molecule of O₃", "bonded_neighbours_Å": {"O154": "O155 1.27", "O156": "O155 1.27"}, "bader_charges_e": {"O154": -0.1, "O156": -0.1}, "moments_muB": {"molecule": 0.0, "O154": 0.34, "O156": -0.34}, "homo_lumo_gap_eV": {"r²SCAN+rVV10": 2.37, "HSE06-D3(BJ)": 4.42}}, {"state": "the adsorbed complex", "is": "a minimum off the path, the lowest that was found with the gas whole, which may lie at another site", "energy_eV": -1.76, "lengths_Å": {"O154–Hf101": 2.26, "O156–Hf108": 2.27}, "stiff_vibrations_per_cm": [1426, 1445, 1514, 2933, 3007, 3019], "bonded_neighbours_Å": {"Hf101": "O80 2.06, O113 2.08, O105 2.13, O111 2.16, O95 2.17, O89 2.24, O154 2.26", "Hf108": "O95 2.04, O82 2.09, O113 2.16, O110 2.18, O87 2.18, O115 2.18, O156 2.27", "O154": "O155 1.34, Hf101 2.26", "O156": "O155 1.36, Hf108 2.27"}, "bader_charges_e": {"Hf101": 2.73, "Hf108": 2.74, "O154": -0.44, "O156": -0.46, "sum over the atoms from the gas": -0.8}, "moments_muB": {"cell": 0.0, "N128": 0.44, "O155": -0.38, "N146": 0.29, "O154": -0.29}, "gap_eV": {"r²SCAN+rVV10": 1.14, "HSE06-D3(BJ)": 1.98}, "dipole_e_Å": 0.97, "other_bonds_since_the_reactants": "Hf101–O154 and Hf108–O156 formed, and Hf100–N146 parted"}, {"state": "the surface after the step", "is": "a minimum", "energy_eV": -2.53, "lengths_Å": {"C145–O154": 1.45, "H149–O156": 0.99, "C145–H149": 3.05}, "stiff_vibrations_per_cm": [1395, 1508, 1518, 3035, 3205, 3236], "bonded_neighbours_Å": {"C145": "H148 1.08, H150 1.09, N146 1.44, O154 1.45", "H149": "O156 0.99", "O154": "C145 1.45, O155 1.49, Hf126 2.36", "O156": "H149 0.99, O155 1.40"}, "bader_charges_e": {"C145": 0.79, "H149": 0.62, "O154": -0.69, "O156": -0.56, "sum over the atoms from the gas": -1.3}, "gap_eV": {"r²SCAN+rVV10": 2.89, "HSE06-D3(BJ)": 4.12}, "band_edges_from_the_vacuum_eV": {"r²SCAN+rVV10": {"highest_filled": -5.1, "lowest_empty": -2.21}, "HSE06-D3(BJ)": {"highest_filled": -5.69, "lowest_empty": -1.58}}, "dipole_e_Å": 0.18, "other_bonds_since_the_reactants": "Hf126–O154 formed"}]}, "structures": {"about": "Positions in Å of the reacting groups and the atoms that hold them, with the vacuum along +z. The slab is periodic in its plane, so two bonded atoms may be printed a cell apart. The minima and saddles are r²SCAN+rVV10's.", "the surface before the step": "Hf126 9.80 8.79 17.58; C145 12.12 7.52 17.87; N146 10.89 6.93 17.31; H148 12.37 8.47 17.37; H149 12.03 7.67 18.95; H150 12.98 6.86 17.69", "the surface after the step": "Hf126 9.86 8.84 17.64; C145 12.07 6.95 18.01; N146 10.78 6.80 17.38; H148 12.90 6.94 17.32; H149 13.90 9.31 17.41; H150 12.24 6.24 18.82; O154 11.97 8.29 18.55; O155 13.26 8.78 19.10; O156 14.24 8.67 18.10"}, "notes_on_the_results": {"doubts": ["In the adsorbed complex the surface's own atoms have moments of 1.0 μB in all, where they had almost none. So an electron has already passed, or a bond has opened, and any value that counts from that state isn't from the unreacted gas.", "The program warned of the electronic state or energy of the adsorbed complex (changed order)."]}, "run_times": ["search for the lowest product with the learned potential PET-MAD and D3(BJ), 2 runs (156 to 163 atoms): 668 to 980 s each on 16 vCPUs (AMD EPYC).", "first guesses at the step's saddles with the learned potential PET-MAD and D3(BJ), 3 runs (156 to 163 atoms): 427 to 618 s each on 16 vCPUs (AMD EPYC, Intel Xeon).", "relaxations with a learned potential, and not DFT, 4 runs (153 to 156 atoms): 21 to 112 s each on one shared H100.", "checks of the proposed structures with the learned potential PET-MAD and D3(BJ), 4 runs (156 to 163 atoms): 33 to 308 s each on 8 vCPUs (AMD EPYC, Intel Xeon).", "r²SCAN+rVV10 relaxation in our DFT code, with the learned potential PET-MAD choosing the steps, 18 runs (126 to 156 atoms): 44 to 1,888 s each on 16 vCPUs (AMD EPYC, Intel Xeon).", "r²SCAN+rVV10 single point in our DFT code, with a search for lower electronic states, 18 runs (126 to 156 atoms): 99 to 657 s each on 16 vCPUs (AMD EPYC, Intel Xeon, Intel Xeon 6975P-C).", "r²SCAN+rVV10 relaxation of a molecule in our DFT code, with the learned potential PET-MAD choosing the steps (37 atoms): 97 s on 16 vCPUs (AMD EPYC).", "r²SCAN+rVV10 single point of a molecule in our DFT code, with a search for lower electronic states (37 atoms): 53 s on 16 vCPUs (AMD EPYC).", "relaxations with the learned potential PET-MAD and D3(BJ) (153 atoms): 119 s on 16 vCPUs (AMD EPYC).", "search for the step's paths with the learned potential PET-MAD and D3(BJ), 2 runs (156 atoms): 10,121 to 10,742 s each on 16 vCPUs (AMD EPYC, Intel Xeon).", "searches for saddles and their ends with a learned potential, and not DFT, 6 runs (156 atoms): 25 to 728 s each on one shared H100.", "turning groups about their bonds, with no energies, 2 runs: 3 to 5 s each on 4 vCPUs (AMD EPYC, Intel Xeon).", "r²SCAN+rVV10 relaxation of a molecule in our DFT code, with the learned potential PET-MAD choosing the steps, 2 runs (3 atoms): 18 to 55 s each on 8 vCPUs (AMD EPYC).", "r²SCAN+rVV10 single point of a molecule in our DFT code, with a search for lower electronic states, 2 runs (3 atoms): 31 to 55 s each on 8 vCPUs (AMD EPYC).", "r²SCAN+rVV10 search for saddles and their ends in our DFT code, with the learned potential PET-MAD choosing the steps, 2 runs (156 atoms): 27,710 to 39,945 s each on 16 vCPUs (AMD EPYC).", "rev-vdW-DF2 single point in our DFT code, with a search for lower electronic states, 5 runs (153 to 156 atoms): 105 to 401 s each on 16 vCPUs (AMD EPYC, Intel Xeon).", "RPBE single point in our DFT code, with a search for lower electronic states, 5 runs (153 to 156 atoms): 74 to 320 s each on 16 vCPUs (AMD EPYC, Intel Xeon).", "HSE06-D3(BJ) single point in our DFT code, with a search for lower electronic states (156 atoms): 29 s on one H100.", "ωB97M-V single point in our DFT code, with a search for lower electronic states (156 atoms): 59 s on one H100.", "rev-vdW-DF2 single point of a molecule in our DFT code, with a search for lower electronic states (3 atoms): 19 s on 8 vCPUs (AMD EPYC).", "RPBE single point of a molecule in our DFT code, with a search for lower electronic states (3 atoms): 10 s on 8 vCPUs (AMD EPYC).", "HSE06-D3(BJ) single point of a molecule in our DFT code, with a search for lower electronic states (3 atoms): 12 s on 8 vCPUs (AMD EPYC).", "ωB97M-V single point of a molecule in our DFT code, with a search for lower electronic states (3 atoms): 31 s on 8 vCPUs (AMD EPYC).", "HSE06-D3(BJ) single point in our DFT code, with a search for lower electronic states, 3 runs (153 to 156 atoms): 23 to 25 s each on one H200.", "ωB97M-V single point in our DFT code, with a search for lower electronic states, 2 runs (153 to 156 atoms): 49 to 56 s each on one H200.", "r²SCAN+rVV10 force constants by finite differences in our DFT code, 4 runs (153 to 156 atoms): 675 to 9,321 s each on 16 vCPUs (AMD EPYC, Intel Xeon).", "r²SCAN+rVV10 force constants by finite differences in our DFT code (3 atoms): 103 s on 8 vCPUs (AMD EPYC).", "HSE06-D3(BJ) single point in our DFT code, with a search for lower electronic states (156 atoms): 1,430 s on 16 vCPUs (Intel Xeon)."]}